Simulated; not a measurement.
{"formula": "Si2ON2", "space_group": "Cmc2_1", "property": "point defect", "of": {"defect": "C on O's site"}, "method": {"name": "r²SCAN supercell at one k-point, searched from several starting structures in PBEsol, corrected for its size, and set against HSE06's band edges, with the energies of the states that are stable or nearly so from a larger supercell of 160 atoms", "program": "VASP 6.6.1, with our DFT code for the band edges and the permittivity, and pydefect 0.10.1 for the correction", "known_error": "Twenty-four acceptors' levels were 0.26 eV from measured ones on average, and mostly too deep; formation energies were 0.5 eV off for Schottky and Frenkel pairs, nearly all in halides, and a like calculation of neutral oxygen vacancies was 0.8 eV off; those tests had no larger supercell, with which 21 acceptors' error fell from 0.22 to 0.16 eV."}, "notes": ["Charges from +2 to −2 were calculated, in a supercell of 80 atoms whose images lie 10.5 Å apart. There, at one mean-value k-point, away from Γ, VASP relaxed 22 defect structures with PBEsol, and then, with r²SCAN, the best at each charge that the defect held. A relaxation stops, often at its first step in the second functional, once it is predicted to gain under 4 meV more in the first or 8 meV in the second, and that gain is counted. One that runs out of steps may have up to 50 meV left. The size correction (after Kumagai and Oba) uses a static permittivity of 5.3 to 6.4 by axis.", "The remaining notes are on the crystal's structure and ground state.", "The gap in r²SCAN is typically 20 to 30% too narrow, by our tests."], "caution": "Some of these results are doubtful; see the notes after them.", "values": {"host_band_gap_eV": 6.61, "stable_charges": [2, 1, 0, -1, -2], "transition_levels": [{"charges": "+2/+1", "above_valence_band_eV": 0.47, "below_conduction_band_eV": 6.14}, {"charges": "+1/0", "above_valence_band_eV": 0.52, "below_conduction_band_eV": 6.08}, {"charges": "0/-1", "above_valence_band_eV": 3.47, "below_conduction_band_eV": 3.14}, {"charges": "-1/-2", "above_valence_band_eV": 4.96, "below_conduction_band_eV": 1.64}], "formation_energy_with_fermi_level_at_valence_band_top_eV": {"+2": 2.84, "+1": 3.31, "0": 3.83, "-1": 7.3, "-2": 12.27}, "formation_energy_with_fermi_level_in_mid_gap_eV": 3.83, "growth_for_these_energies": {"favours_the_defect": "most", "chemical_potentials_from_elements_at_0_K_eV": {"C": 0.0, "O": -4.37}, "in_equilibrium_with": ["elemental C", "solid Si₃N₄ from the Materials Project", "solid SiC from the Materials Project"]}, "unpaired_electrons": {"+2": 0, "+1": 1, "0": 2, "-1": 1, "-2": 0}, "capture_of_a_carrier": {"charge_before": -1, "captures": "hole", "zero_phonon_line_eV": 3.47, "relaxation_energy_eV": 0.98, "mean_phonon_energy_meV": 80, "huang_rhys_factor": 12.3, "classical_barrier_to_nonradiative_capture_eV": 1.57, "emission_peak_if_radiative_eV": 2.48, "emission_width_at_300_K_eV": 0.69}}, "structure": {"cell": {"a": 8.885, "b": 5.501, "c": 4.856}, "sites": [["Si", "8b", 0.1768, 0.1506, 0], ["O", "4a", 0, 0.2108, 0.0513], ["N", "8b", 0.2183, 0.1241, 0.6552]], "relaxed_in": "r²SCAN", "starting_structure": "a measured one from the Crystallography Open Database"}, "ground_state": {"method": "r²SCAN", "program": "our DFT code", "energy_above_hull_meV_per_atom": 0, "magnetic_order": "none"}, "notes_on_the_results": {"notes": ["Aligned by the mean electrostatic potential, HSE06's valence-band top lies 0.71 eV below r²SCAN's, and its conduction-band bottom 0.27 eV above r²SCAN's, whose gap is 5.63 eV with the supercell's settings. Unless it is said below, a deep level stays put while those edges move, so its depth changes by that edge's shift.", "With r²SCAN, VASP also relaxed the states that are stable or nearly so in a larger supercell, of 160 atoms whose images lie 13.2 Å apart, and corrected them likewise. That changed their energies by +0.15 eV at +2, +0.08 eV at +1, −0.03 eV at 0, −0.05 eV at −1 and −0.07 eV at −2. The results include those changes, while the structures, the relaxation that follows a capture and any other state's energy are the first cell's. Counting from the valence-band top, the first cell alone gave (+2/+1) at 0.54 eV; (+1/0) at 0.63 eV; (0/−1) at 3.49 eV; (−1/−2) at 4.98 eV. A still larger cell might move (+1/0) by up to as much again, either way.", "At a charge of −2, it has 2 Si at 1.69 Å, where O had 2 Si at 1.62 Å, and lies 0.5 Å off the site. At a charge of −1, with one unpaired electron and 76% of the atoms' spin on one C, it has 2 Si at 1.73 Å, where O had 2 Si at 1.62 Å, and lies 0.4 Å off the site. At a charge of 0, with two unpaired electrons and 78% of the atoms' spin on one C, it has 2 Si at 1.78 Å, where O had 2 Si at 1.62 Å. At a charge of +1, with one unpaired electron and 72% of the atoms' spin on one C, it has 1 O at 1.47 Å, where O had 2 Si at 1.62 Å, and lies 0.9 Å off the site, and one O atom has moved 1.0 Å towards the defect's site. At a charge of +2, it has 1 O at 1.30 Å, where O had 2 Si at 1.62 Å, and lies 0.9 Å off the site, and one O atom has moved 1.2 Å towards the defect's site.", "At a charge of −1 the defect can capture a hole from the valence-band top, which frees 3.47 eV. The atoms then move, by 1.6 amu^½ Å in mass-weighted distance, and give 0.98 eV to phonons, so the emission peaks at 2.48 eV. Of that relaxation, 0.29 eV is the correction for the cell's size, mostly for the ions' polarisation beyond it. The motion and its forces are only those within the cell. By the forces that set off that motion, the phonons' mean energy is 80 meV, and so the Huang–Rhys factor is 12. That makes the band 0.66 eV wide at half its height in the cold, and 0.69 eV at 300 K. The two states' parabolas cross 1.6 eV up, which is the classical barrier to capture without light. Any error in HSE06's gap passes into these energies. Stiff modes rule the phonons' mean energy, so the Huang–Rhys factor is a lower bound. The hole is taken from its band's edge, though by this method it first traps itself in this crystal, by 0.26 eV, which would lower the zero-phonon line by as much. In our tests in GaN, this method's emission peaks were 0.15 to 0.9 eV too low.", "N₂ and O₂ are taken as no richer than at 1000 K and 1 bar, and all else is at 0 K. With the Fermi level less than 0.47 eV below the conduction-band bottom its energy is below zero, so it would form until it had pushed the Fermi level back.", "The level (+2/+1) lies inside r²SCAN's own valence band, and would leave the gap if it moved with that edge to HSE06's. The level (+1/0) lies inside r²SCAN's own valence band, and would leave the gap if it moved with that edge to HSE06's. The charge +1 is stable by only 0.03 eV, which is within this method's error, so it may not be stable at all. Each charge's spin was chosen in PBEsol, at a k-point that splits degenerate levels, so a higher one may be the true one. Only the nearest neighbours are listed, so longer bonds may be left out. HSE06 often makes so wide a gap too narrow, by a few tenths of an eV or, in the widest, by over 2 eV, so levels may lie further from one edge or both than is given, and one just inside the true gap may be missed. The edges' error also passes into the formation energies of charged states, and of those with a shallow or localised carrier."]}, "run_times": {"this_property": ["Our DFT code, r²SCAN single point (10 atoms, 72 k-points): 4 s on 4 vCPUs (AMD EPYC).", "Our DFT code, HSE06 single point with band energies (10 atoms, 60 k-points, bands at 2 k-points): 28 s on 16 vCPUs (AMD EPYC).", "Our DFT code, r²SCAN single point with band energies (10 atoms, 180 k-points, bands at 4 k-points): 5 s on 4 vCPUs (AMD EPYC).", "Our DFT code, r²SCAN DFPT Γ-point phonons, permittivity and Born charges with their ground state (10 atoms, 72 k-points, further k-points of its own for the field's response): 14 s on 16 vCPUs (AMD EPYC).", "pydefect, finite-size charge corrections, 24 runs: 2 s each on 4 vCPUs, summing to 48 s.", "Its runs, timed or not, include those on the perfect crystal, and any on an element, but not those behind its hull of competing phases."]}}